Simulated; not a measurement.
{"formula": "AgAuO2", "space_group": "I4_122", "property": "plasma frequency and Fermi velocity", "method": {"name": "r²SCAN", "program": "The DFT code and BoltzTraP2 26.3.1", "known_error": "In our tests on 28 metals, its plasma frequencies missed the measured ones by 13% in the median and were mostly too high, most of all in the magnets Fe and FeSn, at 1.7 and 2.6 times the measured."}, "notes": ["BoltzTraP2 interpolated the bands from 399 irreducible k-points. The sums over the Fermi surface are at 300 K, without spin–orbit coupling. The plasma frequency is Drude's, unscreened. All electrons are taken to have one mean free path λ, which isn't calculated. Correlations that make electrons heavier are left out.", "The remaining notes are on the crystal's structure and ground state.", "r²SCAN puts Cu's and Ag's filled d levels too high, so such a compound's gap is typically 0.8 to 1.5 eV too narrow, and can close."], "caution": "Some of these results are doubtful; see the notes after them.", "values": {"plasma_frequency_eV": 0.81, "rms_fermi_velocity_1e5_m_per_s": 1.73, "resistivity_times_mean_free_path_1e-16_ohm_m2": 146, "lowest_plasma_frequency_eV": 0.74, "highest_plasma_frequency_eV": 0.84, "resistivity_times_mean_free_path_along_best_axis_1e-16_ohm_m2": 146, "resistivity_times_mean_free_path_along_worst_axis_1e-16_ohm_m2": 147}, "structure": {"cell": {"a": 4.728, "c": 10.668}, "sites": [["Ag", "4a", 0, 0, 0], ["Au", "4b", 0, 0, 0.5], ["O", "8f", 0.2848, 0.25, 0.125]], "relaxed_in": "r²SCAN", "starting_structure": "a calculated one from the Materials Project"}, "ground_state": {"method": "r²SCAN", "program": "dft", "energy_above_hull_meV_per_atom": 71, "magnetic_order": "none"}, "notes_on_the_results": {"notes": ["The plasma frequency is 0.84 eV in the ab plane and 0.74 along c, with a root mean square of 0.81. On their own k-mesh, these sums have 0.12 states per eV and atom at the Fermi level.", "The resistivity times λ is 146 × 10⁻¹⁶ Ω m² in the ab plane and 147 along c, with a harmonic mean of 146.", "In this method it has few carriers, whose number rests on a slight overlap of the bands, so these figures are only rough.", "The remaining notes are on the crystal's structure and ground state.", "The crystal lies 71 meV per atom above another structure of this formula, one from the Materials Project in space group P2_1/c."]}, "run_times": {"this_property": ["r²SCAN single point with band energies, 2 runs (8 atoms, 400 k-points): 29 s (bands at 161 k-points) and 31 s (bands at 66 k-points) on 4 vCPUs (Intel Xeon).", "r²SCAN single point with band energies, 3 runs (8 atoms, 400 k-points): from 9 s (bands at 399 k-points) to 14 s (bands at 320 k-points) on 16 vCPUs (AMD EPYC), summing to 34 s.", "BoltzTraP2, band interpolation and Boltzmann transport, 3 runs (8 atoms, 3 bands): from 3 s (66 irreducible k-points) to 3 s (399 irreducible k-points) on 4 vCPUs (AMD EPYC), summing to 9 s.", "Together these used 14 vCPU-minutes."]}}